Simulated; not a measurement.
{"what": "Modifying a surface, as before an etch: added N, on bare Cu(100)", "coverage": "1 N atom in the cell, which is 1.0 per nm², or 1/16 for each (1×1) cell of the unreconstructed face", "series": "The coverage changes, through 1, 4, 8, 12 and 16 in the cell.", "method": "Plane-wave PAW DFT in our DFT code, with a smooth cutoff centred on 570 eV, a Γ-centred 3×3 mesh, a dipole correction, and Gaussian smearing of 0.2 eV, extrapolated to zero. Slabs and gases were relaxed in r²SCAN+rVV10. RPBE and rev-vdW-DF2 are single points on the r²SCAN+rVV10 structures and lattice, and of those only rev-vdW-DF2 has dispersion. The cell keeps the untreated lattice, so a modified layer can be strained. Energies have no zero-point, thermal or spin–orbit terms, and none is a barrier. Each slab's energy had a search for lower electronic states, spin-polarised ones included. Each gas is the lowest of a few shapes, in each functional's own lowest spin, which needn't be the measured ground state.", "starting_surface": "Cu₈₀, over 101.4 Å². The slab was cut from the bulk crystal, with 5 atomic layers. The lowest 2 are held at the bulk's places.", "search": "Basin hopping with short anneals, on the learned potentials PET-MAD-XS and PET-MAD-S (1.6), which have no spin, tried 4,871 structures, with the added atoms on the surface, in its bonds and beneath it. The lowest structures with other added elements were also tried here, first on a learned potential. The surface's own atoms could move, but none was added or lost. A structure didn't count if a molecule had come off, if two like added atoms had bonded, if one lay among the held atoms, or if it stood over 6 Å above the starting top. DFT calculated 2 of them and relaxed 2, with PET-MAD-S choosing the optimiser's steps. DFT ranked them without spin, apart from the few that had a search for lower states. The lowest in this cell needn't be the real surface's form, nor one that it can reach.", "known_errors": "This kind's check against measurements passed for structures, and missed for energies and levels. In r²SCAN+rVV10, 25 bond lengths of adatoms on metals, Si and Ge were off by a mean 1.3% (0.03 Å), and the commonest site was right in all 30 layers, though for I on Ni(100) the lowest structure was a rebuilt one, and not the measured overlayer. It overbound H, O, Cl and I on metals by a mean 12% of the bond to the free atom (0.41 eV in 14 cases, against a mark of 8%), and by 28% in the four with a halogen. On those 14, rev-vdW-DF2 erred by 12% and RPBE by 5%. They take the lowest calculated coverage, which can be below the measured one. In r²SCAN+rVV10, eight changes of a work function, ionisation energy or electron affinity were off by a mean 38% (0.51 eV, against a mark of 25%), and 11 of 12 measured signs were right. The largest error was 87% (2.6 eV), for O on diamond, where the search found a rebuilt layer that the real surface needn't have. Against nine measured enthalpies of reactions among main-group gases, the bare electronic energies were off by a mean 2% (0.16 eV) in r²SCAN+rVV10, 8% in RPBE, 5% in rev-vdW-DF2 and 2% in HSE06. Against four of tungsten's fluorides, which also lack spin–orbit coupling, r²SCAN+rVV10 overbound by a mean 7% (0.9 eV). Removal energies haven't been checked against measurements, and aren't etch rates. They can jump by several eV between coverages, with how well the hole heals. Of about 1,600 whose remaining atoms another calculation also reached, a fifth were over 10% lower with the rest in its lowest known form. RPBE's removal energies can be far below the others'. In one test each on Si, TiN and HfO₂, relaxing the slabs in RPBE at its own volume raised them by 1, 5 and 19% (up to 0.65 eV), which closed under a fifth of that difference. A second search, twice as hard and from another seed, ended over 0.05 eV a cell above or below the first in 3 of 78 plain overlayers, and in 33 of 76 rebuilt layers. Those 33 differed by a median 3% of the mean reaction energy (0.04 eV), and four by over 10%. On the same structures and one k-point, VASP differed from our DFT code by a mean 0.7% in both 173 reaction energies (0.01 eV) and 100 removal energies (0.03 eV).", "lowest_structure_in_r²SCAN+rVV10": "The added atoms lie on the surface, and break none of its back bonds.", "reaction_energies_eV (negative is downhill)": [{"reaction": "1/2 N₂(g) → N(surface)", "mean_from_the_starting_surface": {"r²SCAN+rVV10": 0.18, "RPBE": 0.99, "rev-vdW-DF2": 0.48}, "methods_on_its_sign": "they agree"}, {"reaction": "N(g) → N(surface)", "mean_from_the_starting_surface": {"r²SCAN+rVV10": -4.62, "RPBE": -4.07, "rev-vdW-DF2": -4.67}, "methods_on_its_sign": "they agree"}, {"reaction": "NH₃(g) → N(surface) + 3/2 H₂(g)", "mean_from_the_starting_surface": {"r²SCAN+rVV10": 1.17, "RPBE": 1.79, "rev-vdW-DF2": 1.33}, "methods_on_its_sign": "they agree"}], "taking_off_an_atom": {"about": "The energy to take one atom of the surface into the gas, alone or with ligands from within 5 Å. PET-MAD-S ranked up to 12 unlike atoms that have enough within that reach, mostly with only their own and the nearest others, and DFT relaxed what the easiest of those left behind. That had no further search, so each value is an upper bound on its reaction's energy in this cell. A lone atom was taken from a modified site. Bonds and moves are net changes, since a like atom can drop into the hole. Only these products were tried.", "from_this_surface": [{"leaves_as": "Cu(g)", "its_unpaired_electrons_in_r²SCAN+rVV10": 1, "energy_eV": {"r²SCAN+rVV10": 5.03, "RPBE": 3.64, "rev-vdW-DF2": 4.33}, "methods_on_the_sign": "they agree", "bonds_cut": {"Cu–Cu": 8, "Cu–N": 1}, "atoms_tried": 1, "largest_move_of_the_rest_Å": 0.17}], "from_the_starting_surface": [{"leaves_as": "Cu(g)", "its_unpaired_electrons_in_r²SCAN+rVV10": 1, "energy_eV": {"r²SCAN+rVV10": 4.73, "RPBE": 3.5, "rev-vdW-DF2": 4.13}, "methods_on_the_sign": "they agree", "bonds_cut": {"Cu–Cu": 8}, "atoms_tried": 1, "largest_move_of_the_rest_Å": 0.03}]}, "the_modified_layer": {"about": "All in r²SCAN+rVV10, as means over each group. For the surface's own atoms, two numbers are the values before and after the modification. Bonds are judged by distance. A back bond joins two of the starting surface's atoms, other than H and terminal groups, and counts as broken once it's 25% longer or another atom has gone into it. ICOHP (more negative for a stronger covalent bond, and not a bond energy) and the bond order ICOBI come from our DFT code's own, still provisional projection, and compare only between bonds of the same elements. Bader's charges are left out where their basins are in doubt. Löwdin's depend on the projection, and show only trends.", "added_atoms": [{"atoms": "1 N, bonded to 5 Cu", "height_over_those_Å": 0.72, "Bader_charge_e": -1.19, "Löwdin_charge_e": -1.28, "N–Cu": {"length_Å": 1.946, "range_Å": [1.89, 2.17], "ICOHP_eV": -2.4, "ICOBI": 0.31}}], "lowest_and_highest_added_atom_over_the_starting_top_Å": [0.44, 0.44], "mean_distance_to_the_nearest_like_added_atom_Å": {"N": 10.07}, "the_surface's_atoms": [{"atoms": "5 Cu, bonded to 1 N of the added atoms", "rise_Å": 0.06, "Bader_charge_e": [-0.01, 0.22], "change_of_Löwdin_charge_e": 0.25, "back_bonds_an_atom": {"before": 8.8, "kept": 8.8}, "kept_back_bonds": {"to": "Cu", "length_Å": [2.502, 2.544], "ICOHP_eV": [-0.88, -0.74], "ICOBI": [0.122, 0.103]}}], "broken_back_bonds_in_the_cell": 0}, "levels_eV": {"work_function_before_and_after": {"r²SCAN+rVV10": [4.59, 4.69], "RPBE": [4.34, 4.43], "rev-vdW-DF2": [4.76, 4.85]}, "its_change": {"r²SCAN+rVV10": 0.1, "RPBE": 0.08, "rev-vdW-DF2": 0.09}}, "other_structures": {"others_that_r²SCAN+rVV10_relaxed_to_within_0.01_to_0.2_eV_a_cell": 0, "some_with_other_sites_or_bonds (which needn't be the next lowest)": [{"r²SCAN+rVV10_energy_above_this_one_eV_a_cell": 0.63, "added_atoms": "1 N bonded to 5 Cu. Broken bonds of the surface's own: 8. New ones: 8."}]}, "structure": {"about": "Relaxed in r²SCAN+rVV10, in Cartesian Å, and without its 32 deepest atoms.", "cell": [[10.07, 0.0, 0.0], [0.0, 10.07, 0.0], [0.0, 0.0, 27.0]], "added": ["N 5.04 7.55 9.52"], "others": ["Cu 3.72 6.24 9.16", "Cu 6.35 8.86 9.16", "Cu 6.35 6.24 9.16", "Cu 3.72 8.86 9.16", "Cu 1.26 3.78 9.08", "Cu 8.81 1.25 9.08", "Cu 1.26 1.25 9.08", "Cu 8.81 3.78 9.08", "Cu 1.24 6.29 9.08", "Cu 8.83 6.29 9.08", "Cu 8.83 8.82 9.08", "Cu 1.24 8.82 9.08", "Cu 3.77 3.76 9.08", "Cu 6.30 3.76 9.08", "Cu 3.77 1.27 9.08", "Cu 6.30 1.27 9.08", "Cu 0.00 2.52 7.37", "Cu 2.52 5.04 7.36", "Cu 2.52 10.07 7.36", "Cu 7.55 10.07 7.36", "Cu 7.55 5.04 7.36", "Cu 5.04 7.55 7.36", "Cu 2.52 7.55 7.36", "Cu 5.04 5.03 7.36", "Cu 7.55 7.55 7.36", "Cu 5.04 0.00 7.36", "Cu 0.00 5.03 7.35", "Cu 0.00 0.00 7.35", "Cu 2.51 2.52 7.35", "Cu 7.56 2.52 7.35", "Cu 0.00 7.55 7.34", "Cu 5.04 2.52 7.34", "Cu 3.78 8.81 5.57", "Cu 6.29 6.29 5.57", "Cu 1.26 3.77 5.57", "Cu 3.78 6.29 5.57", "Cu 8.81 3.77 5.57", "Cu 1.26 1.26 5.57", "Cu 6.29 8.81 5.57", "Cu 8.81 1.26 5.57", "Cu 1.26 6.29 5.56", "Cu 3.78 3.78 5.56", "Cu 1.26 8.81 5.56", "Cu 3.78 1.25 5.56", "Cu 6.29 3.78 5.56", "Cu 6.30 1.25 5.56", "Cu 8.81 6.29 5.56", "Cu 8.81 8.81 5.56"]}, "run_times": ["r²SCAN+rVV10 relaxation of the starting surface in our DFT code, with other functionals' single points (80 atoms): 1,246 s on 16 vCPUs (AMD EPYC).", "r²SCAN+rVV10 relaxations of a gas in our DFT code, with other functionals' single points, 5 runs (1 to 4 atoms): 29 to 352 s each on 8 vCPUs (AMD EPYC, Intel Xeon).", "relaxations with the treatment undone, on the learned potential PET-MAD-S (1.6): 19 s on 32 vCPUs (AMD EPYC 9755).", "r²SCAN+rVV10 relaxations of the surfaces that products leave behind, in our DFT code, with other functionals' single points, 2 runs (79 to 80 atoms): 640 to 2,509 s each on 32 vCPUs (AMD EPYC, Intel Xeon).", "basin hopping on the learned potentials PET-MAD-XS and PET-MAD-S (1.6), 2 runs (81 atoms): 518 to 561 s each on 16 vCPUs (AMD EPYC).", "r²SCAN+rVV10 relaxations of a coverage's candidates in our DFT code, with other functionals' single points (81 atoms): 1,352 s on 32 vCPUs (Intel Xeon).", "relaxations with a learned potential, and not DFT (81 atoms): 1 s on one shared H100."]}